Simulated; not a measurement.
{"formula": "RbInGeTe3", "space_group": "Cmcm", "property": "Bader charges", "method": {"name": "r²SCAN+rVV10, with Bader's analysis of the density", "program": "our DFT code", "known_error": "In our tests on over 100 crystals, our DFT code's and VASP's mean charges of an element differed by 0.01 e in the median, and by about 0.3 e at most, in perchlorates, where our DFT code's match a calculation with all the electrons."}, "notes": ["Sites are numbered by element in the order of the structure's list, and are given only where an element's atoms differ by 0.05 e or more.", "A Bader charge is not an oxidation state: in a salt it's usually smaller, and in an alloy it also counts how the atoms share the space.", "Our own script averages the atoms' charges, and gives any maximum of the density on a bond between two like atoms of a non-metal or metalloid to those atoms.", "The values leave out spin–orbit coupling.", "The remaining notes are on the crystal's structure and ground state.", "Without spin–orbit coupling, a narrow gap in r²SCAN+rVV10 of a compound of Sb, Te, Hg or Tl can be too wide as well as too narrow."], "values": {"mean_charges_e": {"Rb": 0.8, "In": 0.77, "Ge": 0.5, "Te": -0.69}, "charges_of_unlike_sites_e": {"Te1": -0.64, "Te2": -0.71}, "mean_basin_volumes_Å3": {"Rb": 29.6, "In": 22.1, "Ge": 20.5, "Te": 44.5}}, "structure": {"cell": {"a": 4.467, "b": 16.128, "c": 11.415}, "sites": [["Rb", "4c", 0, 0.2501, 0.25], ["In", "4c", 0, 0.5425, 0.25], ["Ge", "4a", 0, 0, 0], ["Te", "4c", 0, 0.9339, 0.25], ["Te", "8f", 0, 0.3725, 0.542]], "relaxed_in": "r²SCAN+rVV10", "starting_structure": "a calculated one from the Open Quantum Materials Database"}, "ground_state": {"method": "r²SCAN+rVV10", "program": "our DFT code", "energy_above_hull_meV_per_atom": 67, "magnetic_order": "none"}, "run_times": {"this_property": ["Our DFT code, r²SCAN+rVV10 single point with Bader charges (12 atoms, 120 k-points): 65 s on 4 vCPUs (Intel Xeon)."]}}